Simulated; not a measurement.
{"formula": "Sc3Pt2Ga3", "space_group": "P-62m", "property": "electric field gradients and quadrupole couplings", "method": {"name": "r²SCAN", "program": "dft", "known_error": "These runs use's own PAW data, which differ from the ground state's."}, "notes": ["The gradients are for atoms at rest. Vzz is the tensor's principal value of largest size. A coupling is the size of eQVzz/h, for the isotope's tabulated quadrupole moment Q (Stone, IAEA, INDC(NDS)-0833, 2021).", "Spin–orbit coupling is left out, which can move the gradients at and beside Pt. In our tests it moved some heavy elements' by next to nothing, and Bi's in Bi₂Se₃ by over half.", "We haven't compared a gradient at Pt with measurement, so the known error doesn't cover it."], "caution": "Some of these results are doubtful; see the notes after them.", "values": {"sites": {"Sc": {"Vzz_1e21_V_per_m2": 3.86, "asymmetry": 0.42, "isotope": "45Sc", "quadrupole_coupling_size_MHz": 20.5, "highest_NQR_line_MHz": 4.32}, "Pt": {"Vzz_1e21_V_per_m2": 26.6, "asymmetry": 0.0, "Vzz_axis": "along c"}, "Ga": {"Vzz_1e21_V_per_m2": -6.49, "asymmetry": 0.41, "isotope": "69Ga", "quadrupole_coupling_size_MHz": 26.8, "highest_NQR_line_MHz": 13.8}}}, "structure": {"cell": {"a": 7.074, "c": 3.359}, "sites": [["Sc", "3f", 0.4076, 0, 0], ["Pt", "2d", "1/3", "2/3", 0.5], ["Ga", "3g", 0.7689, 0, 0.5]], "relaxed_in": "r²SCAN", "starting_structure": "a calculated one from the Alexandria database"}, "ground_state": {"method": "r²SCAN", "program": "dft", "energy_above_hull_meV_per_atom": 92, "magnetic_order": "none"}, "notes_on_the_results": {"notes": ["By Löwdin's projections in the DFT code, Pt's d orbitals hold 9.00 electrons, and dxy + dx²−y² − (dxz + dyz)/2 − dz² is −0.01, with z along the axis of Vzz. These counts move charge from anions to cations, so they compare only between sites with like neighbours, and to about 0.03 electron. A positive imbalance makes Vzz more positive, but uneven p orbitals, which aren't counted, often outweigh it.", "The gradient at Pt is what is left of large parts that cancel.", "At Sc and Ga, a coarser mesh of k-points may change the gradient by up to a quarter, or by 0.04 × 10²¹ V/m² where it is small."]}, "run_times": {"this_property": ["r²SCAN single point with electric field gradients (8 atoms, 3,456 k-points): 56 s on 4 vCPUs (Intel Xeon).", "r²SCAN single point with electric field gradients on a coarser k-mesh as a check (8 atoms, 1,539 k-points): 58 s on 4 vCPUs (Intel Xeon).", "r²SCAN single point (8 atoms, 735 k-points): 18 s on 4 vCPUs (AMD EPYC).", "Together these used 8.8 vCPU-minutes."]}}